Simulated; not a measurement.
{"formula": "BaIn2ThTe4", "space_group": "P2/m", "property": "Bader charges", "method": {"name": "r²SCAN+rVV10, with Bader's analysis of the density", "program": "our DFT code", "known_error": "In our tests on over 100 crystals, our DFT code's and VASP's mean charges of an element differed by 0.01 e in the median, and by about 0.3 e at most, in perchlorates, where our DFT code's match a calculation with all the electrons."}, "notes": ["A Bader charge is not an oxidation state: in a salt it's usually smaller, and in an alloy it also counts how the atoms share the space.", "Our own script averages the atoms' charges, and gives any maximum of the density on a bond between two like atoms of a non-metal or metalloid to those atoms.", "The values leave out spin–orbit coupling."], "caution": "The crystal's structure or ground state is in some doubt; see the notes after the results.", "structure": {"cell": {"a": 8.211, "b": 4.645, "c": 8.366, "beta": 108.25}, "sites": [["Ba", "1a", 0, 0, 0], ["In", "1f", 0, 0.5, 0.5], ["In", "1g", 0.5, 0, 0.5], ["Th", "1e", 0.5, 0.5, 0], ["Te", "2m", 0.2816, 0, 0.7689], ["Te", "2n", 0.2768, 0.5, 0.2393]], "relaxed_in": "r²SCAN+rVV10", "starting_structure": "a calculated one from the Alexandria database"}, "values": {"mean_charges_e": {"Ba": 1.37, "In": 0.54, "Th": 1.99, "Te": -1.11}, "mean_basin_volumes_Å3": {"Ba": 28.7, "In": 31.6, "Th": 25.1, "Te": 46.5}}, "ground_state": {"method": "r²SCAN+rVV10", "program": "our DFT code", "energy_above_hull_meV_per_atom": 106, "magnetic_order": "none"}, "notes_on_the_results": {"notes": ["The remaining notes are on the crystal's structure and ground state.", "In r²SCAN+rVV10, a gap as narrow as this crystal's is often half the real one, or less."]}, "run_times": {"this_property": ["Our DFT code, r²SCAN+rVV10 single point with Bader charges (8 atoms, 120 k-points): 36 s on 4 vCPUs (Intel Xeon)."]}}